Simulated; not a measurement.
{"material": "amorphous SiO₂/largely crystalline HfO₂ with an oxide layer of 50% Rb and 50% Ta", "family": "dipole layers between amorphous silica and largely crystalline hafnia", "design": {"dopant": "Rb", "codopant": "Ta", "share": 50}, "added_cations_1e14_per_cm2": {"Rb": 3.63, "Ta": 3.63}, "method": "Learned potentials made this structure. NEP89 quenched the two films, and PET-MAD relaxed them, and then, with every mass set to 25 u, melted the middle of the stack at 5000 K, held it at 3200 K for 4.5 ps, cooled it to 1400 K in 9 ps and then to 100 K, and relaxed it. r²SCAN at 500 eV (PAW, Γ point, dipole correction) then relaxed it for up to 12 steps, towards 0.12 eV/Å. Atoms tagged 0 stayed where the potentials put them, and those tagged 2 moved as one body. The undoped stacks' and crystalline oxides' values were calculated beforehand in the DFT code, with the same PAW files. A threshold shift is the vacuum step of a blank, which is the same stack with a layer of HfO₂, less this stack's.", "check_against_measurements": "This method missed its check: for six elements, differences between mean shifts were 0.32 V off, where 0.25 was allowed and predicting no change gives 0.44. That supports a large change's direction, and not its size. The other quantities are unchecked. No measured shift was compared for Rb.", "limits": "There is no silicon channel, gate metal or fixed charge, and the layer was put at the interface by hand. The potentials have no explicit long-range electrostatics. PET-MAD's energies favour large dipoles more than r²SCAN's do, so it probably exaggerates differences between layers. The slab's free faces can set its gap. The melt's height is fixed by an assumed volume for each oxide, which the added thickness mostly repeats.", "note": "This is one small glass. Its step scatters from glass to glass by 0.6 to 1.2 V, depending on the layer, so only the mean of many is a prediction. A state's shares are as the DFT code divides it among the atoms, and another division would give other shares.", "zero_of_the_shifts": "The blank only adds HfO₂ to HfO₂, which should shift nothing, yet its vacuum step lies 0.26 ± 0.05 V from that of the stack with no layer, for an unknown cause. So the zero of these shifts is unsure by about that much, and those from the blank were mostly more negative than the measured ones.", "threshold_shift_of_all_cells_V": {"mean": -1.18, "standard_error": 0.084, "cells": 128, "mean_from_the_stack_with_no_layer": -0.916}, "r2SCAN": {"vacuum_step_hafnia_less_silica_eV": -0.638, "slab_gap_eV": 4.384, "highest_filled_state_shares": {"O": 0.96, "Si": 0.0, "Hf": 0.04, "Ta": 0.0, "Rb": 0.0}, "lowest_empty_state_shares": {"O": 0.39, "Si": 0.03, "Hf": 0.25, "Ta": 0.29, "Rb": 0.03}, "threshold_shift_V": -0.921, "largest_force_left_eV_per_angstrom": 0.446, "dopants": {"Rb": {"effective_coordination_number": 5.73, "oxygen_bond_angstrom": 2.922, "share_of_its_oxygens_on_Si": 0.32, "share_of_its_oxygens_on_Hf": 0.53}, "Ta": {"effective_coordination_number": 4.6, "oxygen_bond_angstrom": 1.923, "share_of_its_oxygens_on_Si": 0.22, "share_of_its_oxygens_on_Hf": 0.56}}, "Si_O_Si_bridges": 47, "oxygens_on_one_Si": 3, "O_O_bonds": 0}, "structure_from_the_learned_potentials": {"cell_angstrom": [10.5, 10.5, 30.0], "elements": "O O Si O O O O Si Si O O Si O O O Si O O Si Si Si O O Si O O O Si O O Si Si O O O O O Si Si O O O Si Si O O Si O O Si O O O O O O O O O Si O Si Si O O O O Si Si O O Si O Hf O Hf O Hf Hf O O Hf Hf O O O O Hf O O O O O O O Hf O Hf O Hf O Hf O O Hf O O Hf O O O Hf O Hf O O O O O Hf O O O Hf O O O O Hf Hf O Hf Hf Hf O O O Hf O O O O O Hf O O O Ta Rb O O Ta O Rb Rb Ta Ta O O O O O Rb O", "tags": "01110100010100111001001000001100110001001010111011101010000110101111011111221112112122221122211211111212211122222222111112111212122112122221122211111111111111111111", "positions_angstrom": [[2.293, 9.936, 7.454], [7.764, 0.616, 10.325], [4.546, 7.455, 11.938], [3.619, 6.794, 13.138], [10.026, 10.475, 7.66], [9.164, 7.544, 12.26], [7.614, 9.796, 6.351], [3.198, 8.731, 6.86], [0.568, 2.601, 8.928], [2.8, 4.344, 13.696], [9.346, 1.275, 5.563], [3.851, 3.837, 12.581], [1.461, 1.271, 8.935], [9.196, 4.045, 5.694], [7.62, 5.605, 12.745], [6.247, 5.954, 10.025], [6.119, 7.781, 12.542], [6.15, 9.936, 8.506], [1.002, 10.329, 8.354], [6.87, 4.168, 12.359], [3.392, 6.002, 7.736], [3.493, 7.612, 8.013], [6.514, 4.518, 10.691], [0.441, 7.893, 6.06], [5.853, 1.203, 6.545], [0.282, 7.858, 7.701], [1.754, 5.787, 7.803], [6.083, 5.442, 7.002], [7.45, 6.978, 10.449], [5.138, 0.449, 10.84], [0.398, 6.431, 8.512], [9.341, 2.633, 6.483], [5.305, 4.392, 12.874], [3.607, 2.35, 9.922], [2.081, 8.043, 5.788], [0.166, 2.857, 7.386], [4.703, 9.292, 6.378], [3.05, 3.857, 9.794], [6.062, 10.117, 6.89], [10.09, 9.16, 5.479], [3.218, 4.498, 11.248], [6.029, 2.026, 9.006], [2.296, 5.923, 13.679], [9.2, 10.286, 6.254], [1.269, 9.371, 9.667], [1.456, 3.809, 9.492], [2.121, 9.342, 11.059], [9.614, 5.577, 7.916], [9.411, 1.112, 12.344], [3.79, 1.31, 11.152], [9.778, 2.358, 9.906], [6.267, 6.156, 8.445], [1.048, 8.568, 11.99], [4.55, 5.86, 6.535], [2.51, 0.372, 11.42], [10.116, 6.56, 5.548], [7.469, 5.895, 6.229], [5.995, 3.833, 7.006], [8.076, 2.392, 7.463], [6.273, 0.577, 9.681], [3.572, 8.597, 11.288], [9.087, 5.544, 6.339], [8.758, 1.725, 10.986], [3.85, 4.76, 8.706], [6.812, 9.733, 17.112], [0.966, 6.141, 12.729], [4.865, 6.541, 10.653], [0.207, 7.206, 11.73], [6.465, 2.39, 7.488], [7.928, 2.909, 11.791], [0.305, 6.659, 10.146], [7.596, 7.067, 12.04], [6.501, 4.752, 20.836], [8.431, 1.056, 20.482], [4.75, 0.648, 22.512], [8.242, 1.91, 24.091], [1.324, 9.983, 18.772], [1.18, 6.3, 20.497], [3.032, 3.655, 19.102], [6.488, 3.061, 24.52], [4.571, 2.333, 18.792], [6.464, 8.817, 19.18], [9.988, 4.496, 22.988], [10.045, 10.067, 20.797], [4.749, 5.898, 22.506], [9.995, 0.62, 24.465], [1.238, 0.654, 22.507], [4.744, 7.158, 24.088], [2.882, 8.679, 17.082], [8.209, 7.573, 18.793], [9.997, 8.311, 24.518], [8.245, 8.626, 22.705], [4.746, 8.625, 22.699], [6.373, 10.0, 20.878], [2.97, 2.078, 20.667], [4.742, 1.91, 24.091], [6.626, 2.033, 20.367], [4.83, 6.139, 20.361], [6.79, 2.075, 17.341], [6.419, 3.397, 18.903], [4.706, 10.087, 18.906], [1.239, 1.911, 24.09], [1.195, 4.947, 19.07], [1.238, 3.378, 22.698], [1.241, 7.161, 24.085], [2.976, 10.048, 20.813], [2.794, 4.792, 17.289], [10.082, 3.579, 19.088], [6.498, 0.62, 24.462], [4.741, 3.372, 22.696], [2.991, 5.868, 24.45], [9.994, 9.748, 22.991], [8.237, 5.904, 22.508], [2.99, 4.491, 22.986], [8.239, 3.377, 22.7], [1.233, 5.901, 22.505], [4.951, 4.818, 18.806], [2.04, 6.135, 15.235], [6.522, 7.294, 20.639], [9.836, 8.794, 19.173], [4.841, 7.559, 18.785], [2.992, 8.308, 24.516], [3.099, 4.778, 20.808], [4.711, 0.951, 20.39], [10.123, 2.176, 20.697], [6.492, 5.868, 24.464], [9.923, 4.793, 20.821], [6.492, 8.31, 24.521], [3.13, 8.771, 19.098], [6.497, 9.744, 22.994], [8.25, 0.653, 22.509], [1.324, 0.974, 20.317], [8.184, 6.078, 20.343], [6.49, 4.495, 22.99], [8.161, 10.124, 19.116], [9.989, 3.062, 24.518], [2.992, 0.619, 24.458], [8.243, 7.158, 24.092], [2.991, 3.06, 24.516], [2.973, 7.291, 20.501], [9.944, 7.342, 20.65], [1.244, 8.628, 22.694], [9.988, 5.87, 24.46], [2.995, 9.744, 22.991], [1.477, 10.422, 15.371], [3.921, 2.21, 12.51], [10.003, 3.35, 14.175], [1.08, 9.287, 16.667], [1.564, 2.638, 15.641], [10.416, 4.733, 17.003], [7.222, 3.408, 13.922], [8.056, 0.625, 17.174], [8.962, 1.898, 18.531], [4.503, 0.508, 16.202], [8.839, 5.896, 15.159], [8.698, 2.232, 13.812], [1.271, 5.949, 17.102], [8.191, 4.563, 18.858], [9.76, 9.871, 17.255], [8.507, 1.094, 15.354], [0.372, 7.6, 16.185], [1.053, 7.407, 18.617], [4.787, 6.446, 16.153], [1.342, 2.42, 18.728]]}, "structure_after_r2SCAN": {"cell_angstrom": [10.5, 10.5, 30.0], "elements": "O O Si O O O O Si Si O O Si O O O Si O O Si Si Si O O Si O O O Si O O Si Si O O O O O Si Si O O O Si Si O O Si O O Si O O O O O O O O O Si O Si Si O O O O Si Si O O Si O Hf O Hf O Hf Hf O O Hf Hf O O O O Hf O O O O O O O Hf O Hf O Hf O Hf O O Hf O O Hf O O O Hf O Hf O O O O O Hf O O O Hf O O O O Hf Hf O Hf Hf Hf O O O Hf O O O O O Hf O O O Ta Rb O O Ta O Rb Rb Ta Ta O O O O O Rb O", "tags": "01110100010100111001001000001100110001001010111011101010000110101111011111221112112122221122211211111212211122222222111112111212122112122221122211111111111111111111", "positions_angstrom": [[2.293, 9.936, 7.454], [7.765, 0.607, 10.339], [4.638, 7.594, 11.875], [3.744, 6.958, 13.098], [10.026, 10.475, 7.66], [9.251, 7.64, 12.214], [7.614, 9.796, 6.351], [3.198, 8.731, 6.86], [0.568, 2.601, 8.928], [3.008, 4.522, 13.708], [9.346, 1.275, 5.563], [3.967, 3.873, 12.586], [1.461, 1.271, 8.935], [9.196, 4.045, 5.694], [7.611, 5.806, 12.729], [6.344, 6.027, 10.023], [6.204, 8.008, 12.437], [6.15, 9.936, 8.506], [1.002, 10.329, 8.354], [7.038, 4.271, 12.365], [3.392, 6.002, 7.736], [3.493, 7.612, 8.013], [6.679, 4.617, 10.696], [0.441, 7.893, 6.06], [5.853, 1.203, 6.545], [0.282, 7.858, 7.701], [1.754, 5.787, 7.803], [6.083, 5.442, 7.002], [7.526, 7.098, 10.388], [5.147, 0.47, 10.85], [0.398, 6.431, 8.512], [9.341, 2.633, 6.483], [5.481, 4.243, 12.885], [3.617, 2.357, 9.917], [2.081, 8.043, 5.788], [0.166, 2.857, 7.386], [4.703, 9.292, 6.378], [3.064, 3.865, 9.811], [6.062, 10.117, 6.89], [10.09, 9.16, 5.479], [3.336, 4.526, 11.243], [6.029, 2.026, 9.006], [2.435, 6.069, 13.614], [9.2, 10.286, 6.254], [1.281, 9.378, 9.657], [1.464, 3.8, 9.526], [2.163, 9.394, 11.028], [9.614, 5.577, 7.916], [9.542, 1.162, 12.264], [3.806, 1.347, 11.171], [9.748, 2.366, 9.845], [6.267, 6.156, 8.445], [1.11, 8.636, 11.982], [4.55, 5.86, 6.535], [2.521, 0.414, 11.423], [10.116, 6.56, 5.548], [7.469, 5.895, 6.229], [5.995, 3.833, 7.006], [8.076, 2.392, 7.463], [6.275, 0.581, 9.688], [3.622, 8.658, 11.169], [9.087, 5.544, 6.339], [8.771, 1.728, 10.955], [3.85, 4.76, 8.706], [7.552, 10.818, 17.214], [1.116, 6.21, 12.62], [4.965, 6.592, 10.668], [0.29, 7.27, 11.688], [6.465, 2.39, 7.488], [7.979, 2.932, 11.759], [0.33, 6.691, 10.126], [7.661, 7.232, 11.98], [7.257, 5.93, 20.85], [9.248, 2.199, 20.512], [5.559, 1.863, 22.539], [9.051, 3.125, 24.118], [2.118, 11.042, 18.855], [1.944, 7.427, 20.479], [3.814, 4.79, 19.147], [7.297, 4.276, 24.547], [5.371, 3.483, 18.796], [7.278, 9.957, 19.259], [10.797, 5.711, 23.016], [10.851, 11.25, 20.83], [5.558, 7.113, 22.534], [10.804, 1.834, 24.492], [2.047, 1.868, 22.534], [5.553, 8.372, 24.115], [3.762, 9.876, 17.173], [8.995, 8.693, 18.87], [10.806, 9.526, 24.545], [9.054, 9.841, 22.732], [5.556, 9.84, 22.726], [7.226, 11.21, 20.915], [3.775, 3.284, 20.678], [5.552, 3.125, 24.118], [7.448, 3.212, 20.364], [5.608, 7.3, 20.387], [7.66, 3.188, 17.368], [7.187, 4.566, 18.926], [5.553, 11.276, 18.974], [2.048, 3.126, 24.117], [2.006, 6.016, 19.079], [2.048, 4.592, 22.725], [2.05, 8.376, 24.112], [3.804, 11.266, 20.857], [3.529, 5.999, 17.203], [10.852, 4.705, 19.126], [7.308, 1.835, 24.49], [5.551, 4.587, 22.723], [3.8, 7.083, 24.477], [10.804, 10.963, 23.018], [9.047, 7.118, 22.535], [3.799, 5.706, 23.013], [9.048, 4.591, 22.727], [2.042, 7.116, 22.532], [5.699, 5.978, 18.811], [1.969, 6.34, 15.101], [7.308, 8.459, 20.716], [10.648, 9.912, 19.222], [5.657, 8.724, 18.85], [3.801, 9.523, 24.543], [3.895, 5.958, 20.826], [5.537, 2.15, 20.43], [10.915, 3.34, 20.759], [7.302, 7.083, 24.491], [10.73, 5.98, 20.836], [7.301, 9.525, 24.548], [3.991, 9.994, 19.163], [7.307, 10.958, 23.021], [9.059, 1.868, 22.536], [2.116, 2.129, 20.348], [8.971, 7.237, 20.387], [7.3, 5.71, 23.018], [8.983, 11.241, 19.142], [10.799, 4.277, 24.545], [3.801, 1.834, 24.485], [9.053, 8.373, 24.119], [3.8, 4.275, 24.543], [3.7, 8.464, 20.464], [10.758, 8.518, 20.722], [2.053, 9.843, 22.721], [10.798, 7.084, 24.487], [3.804, 10.959, 23.018], [2.288, 11.391, 15.392], [3.93, 2.251, 12.514], [10.468, 3.688, 13.578], [1.922, 10.251, 16.688], [1.574, 3.384, 15.822], [10.975, 5.665, 17.174], [7.651, 3.699, 13.916], [8.832, 1.668, 17.258], [9.866, 2.94, 18.532], [5.256, 1.829, 16.253], [9.438, 6.01, 14.894], [9.134, 2.541, 13.639], [1.889, 6.871, 17.044], [8.953, 5.659, 18.946], [10.593, 10.795, 17.264], [9.302, 1.832, 15.403], [1.554, 8.545, 15.985], [1.628, 8.425, 18.5], [5.463, 7.776, 16.217], [2.148, 3.517, 18.754]]}, "run_times": ["melt and quench of 2 cells with the learned potential PET-MAD, 64 runs (164 atoms): 2,657 to 6,683 s each on 4 vCPUs (AMD EPYC, Intel Xeon).", "r²SCAN relaxation, 128 runs (164 atoms): 102 to 1,099 s each on 16 vCPUs (AMD EPYC, Intel Xeon).", "HSE06 single point, 4 runs (164 atoms): 450 to 1,037 s each on 16 vCPUs (AMD EPYC, Intel Xeon)."]}